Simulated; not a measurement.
{"formula": "Y4Mg3Au", "space_group": "P4/mmm", "property": "optical response and colour of a metal", "method": {"name": "r²SCAN", "program": "dft", "known_error": "In our tests on 21 metals, its reflectance near 633 nm missed the measured one by 4 percentage points in the median, but by 19 to 28 in copper, TiN and AuAl₂, and in an earlier test by 38 in VN."}, "notes": ["The spectrum is that of independent particles, without local fields or spin–orbit coupling. The free electrons' damping isn't calculated, but taken as 0.1 eV. The transitions between bands are smeared by 0.1 eV, and their lifetimes, which would smooth peaks and dips, are left out.", "A reflectance is a flat surface's at normal incidence, and the colour is that of its mirror reflection in daylight. They and ε are means over polarisations. The film is free-standing and has that mean ε, and the sunlight is AM1.5G. The sphere is far smaller than the wavelength, and a value for a range is a mean over photon energy.", "These are the figures of the magnetic order that is given, and can change much with that order. The plasma energy and colour can be far off if the moments are false.", "The lowest plasmon is taken as the first energy at which ε₁ rises through zero with an ε₂ under 2, or under 5 if that zero is sharp. The strongest peak of energy loss can lie far higher. Over 8 eV ε₁ often grazes zero, so the plasmon can be many eV wide, and another zero could have counted. Its energy hasn't been tested against measurement."], "caution": "The crystal's structure or ground state is in some doubt; see the notes after the results.", "structure": {"cell": {"a": 3.713, "c": 15.29}, "sites": [["Y", "2g", 0, 0, 0.1307], ["Y", "2g", 0, 0, 0.3894], ["Mg", "1c", 0.5, 0.5, 0], ["Mg", "2h", 0.5, 0.5, 0.2566], ["Au", "1d", 0.5, 0.5, 0.5]], "relaxed_in": "r²SCAN", "starting_structure": "a calculated one from the Alexandria database"}, "values": {"unscreened_plasma_energy_of_free_electrons_eV": 3.32, "least_unscreened_plasma_energy_over_polarisations_eV": 3.16, "polarisation_of_plasmon_and_onset": "none, as they are those of the mean ε", "lowest_plasmon_eV": 11.5, "interband_onset_eV": null, "reflectance_percent": {"450 nm": 48, "550 nm": 52, "633 nm": 54, "650 nm": 54}, "permittivity_at_633_nm": {"ε1": -3.1, "ε2": 16}, "interband_ε2": {"0.5 eV": 48, "0.75 eV": 32, "1 eV": 24, "1.25 eV": 20, "1.5 eV": 18, "2 eV": 15, "3 eV": 9.3, "5 eV": 5.4}, "plasmonic_quality_−ε1/ε2_at_633_nm": 0.2, "colour_CIELAB": {"L*": 77, "a*": 1, "b*": 3, "C*": 3}, "sunlight_absorbed_by_an_opaque_piece_percent": 44, "daylight_through_a_10_nm_film_percent": 32, "width_of_hyperbolic_range_eV": 0.0, "absorption_of_a_small_sphere_in_water_um2_per_um3": {"400 to 700 nm": 22, "700 to 1350 nm": 7.2}, "mean_interband_ε2_from_800_to_2500_nm": 26}, "ground_state": {"method": "r²SCAN", "program": "dft", "energy_above_hull_meV_per_atom": 27, "magnetic_order": "ferromagnetic", "kind_of_order_is_decided_in_this_method": false}, "notes_on_the_results": {"notes": ["The free electrons' plasma energy is 3.32 eV (3.4 across c and 3.2 along c). The mean ε₁ first rises through zero at 4.68 eV, but with an ε₂ of 4.6 that is too damped to count as a plasmon. With such a loss a zero counts only if its width is under a fifth of its energy, and this one's width is 2.93 eV. The lowest zero that is sharp, or has little loss, is the plasmon at 11.50 eV.", "Up to 8 eV, the mean ε₂ of the transitions between bands has a local peak of 6.0 at 6.1 eV. It is already over 1 at 0.3 eV, the lowest energy that is looked at, so no onset is given. A clear window, in which it stays under 1 just above the plasmon, is looked for only where the plasmon lies under 5 eV.", "At 633 nm, depending on the polarisation, it reflects 53% across c and 56% along c, a contrast of 3 points.", "Between 0.5 and 5 eV, a small sphere of it in water absorbs with its most prominent peak at 4.40 eV, where its cross-section for each volume is 82 μm² per μm³ and ε is −1.7 + 4.6i for the polarisation that absorbs most. The sphere's plasmon needs ε₁ near −3.5 and a small ε₂.", "From 4.43 eV to 4.90 eV, ε₁ is negative for one polarisation and positive for another, and that is the widest of several such stretches. But to count as hyperbolic it has to be larger in size than ε₂ in both, and no such range is 0.05 eV wide. Within that stretch it comes nearest at 4.62 eV, where ε is −0.68 + 4.3i across c and 0.70 + 4.7i along c.", "The remaining notes are on the crystal's structure and ground state.", "The magnetic order is undecided, since a rougher run with opposed spins, which are slight within the atomic spheres, ended near or below parallel spins and wasn't followed up. DFT often gives a metal weak moments that the real one lacks, so this one's may not be real."]}, "run_times": {"this_property": ["r²SCAN single point with independent-particle optics (8 atoms, 400 k-points, 128 bands, k·p interpolation between the k-points, spin-polarised): 2.2 min on 4 vCPUs (AMD EPYC)."]}}